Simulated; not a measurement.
{"formula": "Sr2SnO4", "space_group": "Cmce", "property": "point defect", "of": {"defect": "Gd on Sr's site"}, "method": {"name": "r²SCAN supercell at one k-point, searched from several starting structures in PBEsol, corrected for its size, and set against HSE06's band edges, with the 4f electrons of Gd held in the core, as many as Gd³⁺ has, but put in the valence for a final correction to the energy", "program": "VASP 6.6.1, with our DFT code for the band edges and the permittivity, and pydefect 0.10.1 for the correction", "known_error": "This sort of defect wasn't checked systematically, but donors' levels deeper than 0.1 eV were 0.4 eV from measured ones on average, and anion vacancies' 0.6 eV; any level at which the 4f shell of Gd gains or loses an electron is missing, and so is any charge that needs one; formation energies were 0.5 eV off for Schottky and Frenkel pairs, nearly all in halides, and a like calculation of neutral oxygen vacancies was 0.8 eV off. The correction for Gd's 4f electrons hasn't been checked against measurement."}, "notes": ["Charges from +1 to −1 were calculated, in a supercell of 84 atoms whose images lie 11.6 Å apart. There, at one mean-value k-point, away from Γ, VASP relaxed nine defect structures with PBEsol, and then, with r²SCAN, the best at each charge that the defect held. A relaxation stops, often at its first step in the second functional, once it is predicted to gain under 4 meV more in the first or 8 meV in the second, and that gain is counted. One that runs out of steps may have up to 50 meV left. The size correction (after Kumagai and Oba) uses a static permittivity of 11 to 28 by axis.", "The remaining notes are on the crystal's structure and ground state.", "The gap in r²SCAN is typically 20 to 30% too narrow, by our tests."], "caution": "Some of these results are doubtful; see the notes after them.", "values": {"host_band_gap_eV": 4.61, "stable_charges": [1, 0], "transition_levels": [{"charges": "+1/0", "above_valence_band_eV": 4.58, "below_conduction_band_eV": 0.02, "kind": "shallow donor"}], "formation_energy_with_fermi_level_at_valence_band_top_eV": {"+1": -2.46, "0": 2.13, "-1": null}, "formation_energy_with_fermi_level_in_mid_gap_eV": -0.16, "growth_for_these_energies": {"favours_the_defect": "most", "chemical_potentials_from_elements_at_0_K_eV": {"Gd": -4.56, "Sr": -2.92}, "in_equilibrium_with": ["elemental Sn", "solid Gd₂O₃ from the Materials Project", "solid SrSnO₃ from the Materials Project"]}}, "structure": {"cell": {"a": 5.719, "b": 12.534, "c": 5.806}, "sites": [["Sr", "8f", 0, 0.1469, 0.4873], ["Sn", "4a", 0, 0, 0], ["O", "8e", 0.25, 0.4834, 0.25], ["O", "8f", 0, 0.1628, 0.0466]], "relaxed_in": "r²SCAN", "starting_structure": "a calculated one from the Materials Project"}, "ground_state": {"method": "r²SCAN", "program": "our DFT code", "energy_above_hull_meV_per_atom": 0, "magnetic_order": "none"}, "notes_on_the_results": {"notes": ["Aligned by the mean electrostatic potential, HSE06's valence-band top lies 0.77 eV below r²SCAN's, and its conduction-band bottom 0.15 eV above r²SCAN's, whose gap is 3.68 eV with the supercell's settings. These values leave out spin–orbit coupling, which hardly changes the ground state's gap. Unless it is said below, a deep level stays put while those edges move, so its depth changes by that edge's shift.", "The level (+1/0) is shallow: no deeper state of its electron was found by a search that began in PBEsol, and a hydrogen-like model with a calculated band mass of 0.4 free-electron masses binds it by roughly 0.02 eV. No negative state was found to be stable in the gap (though the crossing (+1/−1) lies only 0.05 eV inside the conduction band).", "At a charge of +1, it has 8 O at 2.22 to 2.90 Å, where Sr had 8 O at 2.41 to 2.87 Å.", "At a charge of −1 it or the atoms near it can rearrange, but the best such structure that was found misses being stable by 0.11 eV where it comes nearest: it has 7 O at 2.03 to 2.86 Å, where Sr had 8 O at 2.41 to 2.87 Å (of which 1 O is now 3.22 Å away), and lies 0.3 Å off the site, and 2 O atoms have moved 0.8 to 0.9 Å off their sites.", "The 4f electrons of Gd are held in the core, so any band edge, level or trapping that they would bring is left out. But the competing phases have those electrons in the valence. So VASP repeated the finished supercell that way at a charge of +1, with the atoms held and seven more unpaired electrons, and likewise the ferromagnetic metal. That moved the formation energy by +0.27 eV at +1, which the energies here include. The change at +1 is taken to hold at a charge of 0 too, where Gd's own state is much the same. The change wasn't calculated at a charge of −1, where Gd's share of the defect's electrons, or of their spin, may differ. An energy or a crossing that is quoted there borrows another charge's change. That matters most where Gd has an unpaired electron, which may gain a few tenths of an eV by aligning with the 4f spin. Each charge's spin and structure were chosen with the 4f electrons still in the core. At a charge of −1 the extra electrons spread widely from each of the search's usual starting structures that settled in PBEsol, whose conduction band lies too low. So four distorted starting structures were relaxed again at a k-point where that band lies 0.44 eV higher. The lowest structure that kept those electrons localised was relaxed in r²SCAN at the usual k-point, and kept them there too.", "With the Fermi level at the valence-band top, the formation energy is roughly 6.84 eV at a charge of −1. By these runs that charge is never stable, and in a larger cell the defect may not keep it.", "O₂ is taken as no richer than at 1000 K and 1 bar, and all else is at 0 K. With the Fermi level less than 2.46 eV above the valence-band top its energy is below zero, so it would form until it had pushed the Fermi level back.", "Only the nearest neighbours are listed, so longer bonds may be left out. HSE06 often makes so wide a gap too narrow, by a few tenths of an eV or, in the widest, by over 2 eV, so levels may lie further from one edge or both than is given, and one just inside the true gap may be missed. The edges' error also passes into the formation energies of charged states, and of those with a shallow or localised carrier.", "Another form of this crystal is 1 meV per atom lower, so this one may be unstable to a distortion that this supercell can't hold."]}, "run_times": {"this_property": ["Our DFT code, r²SCAN single point (14 atoms, 48 k-points): 7 s on 4 vCPUs (AMD EPYC).", "Our DFT code, HSE06 single point with band energies (14 atoms, 36 k-points, bands at 1 k-point): 25 s on 16 vCPUs (AMD EPYC).", "Our DFT code, r²SCAN single point with band energies (14 atoms, 90 k-points, bands at 4 k-points): 12 s on 4 vCPUs (AMD EPYC).", "Our DFT code, r²SCAN DFPT Γ-point phonons, permittivity and Born charges with their ground state (14 atoms, 48 k-points, further k-points of its own for the field's response): 28 s on 16 vCPUs (AMD EPYC).", "pydefect, finite-size charge corrections, 15 runs: 2 to 4 s each on 4 vCPUs, summing to 45 s.", "Its runs, timed or not, include those on the perfect crystal, and any on an element, but not those behind its hull of competing phases."]}}